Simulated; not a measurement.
{"material": "amorphous Tm₂O₃ on 3C-SiC", "family": "amorphous insulators on silicon, germanium and other cubic channels", "design": {"channel": "3C-SiC", "host": "Tm", "guest": null, "share": 0.4, "nitrogen": 0}, "what": "one periodic stack of amorphous Tm₂O₃ and 3C-SiC(001), with two interfaces", "formula": "Tm32C60O68Si70", "method": "A stack is periodic, with two abrupt interfaces on 3C-SiC(001), and has no native oxide, interlayer, hydrogen or fixed charge. Both of the channel's faces end in Si. The insulator has just enough extra anions to take the electrons of the faces' cut bonds. The insulator was melted and quenched between the faces by the learned potential PET-MAD, with every mass set to 25 u, under restraints that keep the channel whole, its back bonds free of anions, the anions apart and the film unpolarised. Then r²SCAN relaxed it for up to about eight steps at one k-point, with the channel's inner planes held, and lined up the two sides by the potentials at their atoms. The insulator's edges are medians over 6 cells of the glass alone, which PET-MAD quenched and r²SCAN relaxed. They are from PBE0 with 1/ε∞ of exact exchange, in one snapshot of PET-MAD's zero-point and 300 K vibrations. The channel's edges are HSE06's at r²SCAN's lattice, with the valence edge raised as spin–orbit coupling raises r²SCAN's. The code is our DFT code, but for the channel's lattice and spin–orbit shift and the glass's ε∞, which are VASP's.", "check_against_measurements": {"summary": "This method failed its check, against internal photoemission from one group on 12 channels and photoemission from seven groups on silicon. Between channels, a change in the insulator's conduction edge over the channel's valence edge was 0.68 eV off (root mean square), where 0.5 was allowed and predicting no change gives 0.70. A change of insulator was 0.69 eV off for electrons, against 0.64, and 0.87 for holes, against 0.92. Without silica, both were about twice as far off as predicting no change. Against internal photoemission, the conduction edges of insulators other than silica lay 0.5 eV too low on silicon, on average, and 0.5 eV too high on germanium. Barriers for holes were 0.7 eV too high on average, and Al₂O₃'s and HfO₂'s on silicon 0.9 to 2.3 eV too high. Nine of the alloy channels weren't compared, SiGe among them. The channel's gap, which the barrier for electrons subtracts, is unchecked, as are the density, the permittivity and the bonds.", "properties": {}}, "known_limit": "Where our DFT code holds a lanthanide's 4f shell in the core, it uses pslibrary's PAW files with an added f projector. That projector was set by agreement with VASP, so a repeat in VASP isn't wholly independent.", "caveats": ["The potential feels no long-range field, and it sets where the ions near the interface end up, and so the interface's dipole. Melting eight pairs again in r²SCAN moved their mean barriers by up to 0.7 eV, and the standard errors leave that out.", "A stack has a gap if r²SCAN gives it over 0.3 eV at its one k-point. The others are averaged in, and the mean is unsound if they are the majority.", "The learned potential treated Tm as Lu. DFT has Tm with its 4f shell in the core, so the edges leave out any 4f levels.", "By our own rule, a cell is partly crystallised if its cations' strongest Bragg peak is over half a perfect crystal's. Glassy ones have 0.15 to 0.4 of it, and some lie between.", "The hybrid's gaps of these glasses can miss those of real films by about 2 eV either way. Silica's is 9.9 eV against a measured 8.9 (Afanas'ev and Stesmans, 2000)."], "this_stack": {"electron_barrier_ev": 2.982, "hole_barrier_ev": 0.454, "r2scan_gap_at_one_k_point_ev": 2.22}, "mean_of_all_stacks": {"electron_barrier_ev": 2.853, "hole_barrier_ev": 0.583, "percent_with_a_gap": 100.0}, "partly_crystallised": false, "strongest_bragg_peak_of_the_cations": 0.45, "mean_atom_of_the_channel_faces": {"bonds_to_insulator_anions": 2.05, "bonds_to_insulator_cations": 0.0, "bonds_along_the_face": 0.0, "share_with_under_four_bonds": 0.0}, "largest_force_left_ev_angstrom": 0.06, "quench_ps": 14.1, "structure_from_learned_potential": {"lattice_angstrom": [[8.708, 4.354, 0.0], [-4.354, 8.708, 0.0], [0.0, 0.0, 29.684]], "sites_fractional": [["Si", 0.9692, 0.9968, 0.4458], ["Si", 0.3252, 0.0995, 0.4459], ["Si", 0.2283, 0.4069, 0.4486], ["Si", 0.5134, 0.5043, 0.433], ["Si", 0.4187, 0.795, 0.443], ["Si", 0.6932, 0.9002, 0.4314], ["Si", 0.5988, 0.2006, 0.4322], ["Si", 0.8731, 0.3012, 0.4399], ["Si", 0.7854, 0.597, 0.4334], ["Si", 0.0692, 0.6933, 0.4478], ["C", 0.2525, 0.249, 0.4097], ["C", 0.3513, 0.9457, 0.4071], ["C", 0.4517, 0.6538, 0.4016], ["C", 0.5514, 0.3513, 0.399], ["C", 0.6477, 0.0512, 0.3984], ["C", 0.7456, 0.7494, 0.3992], ["C", 0.8429, 0.4478, 0.4006], ["C", 0.9439, 0.15, 0.4067], ["C", 0.0429, 0.8506, 0.4091], ["C", 0.1484, 0.5496, 0.4103], ["Si", 0.1001, 0.2, 0.37], ["Si", 0.1976, 0.8997, 0.3699], ["Si", 0.2959, 0.6017, 0.3681], ["Si", 0.3959, 0.2994, 0.3665], ["Si", 0.4947, 0.9976, 0.3654], ["Si", 0.5972, 0.7004, 0.3637], ["Si", 0.6995, 0.3995, 0.3633], ["Si", 0.8017, 0.1006, 0.3651], ["Si", 0.9013, 0.8006, 0.3663], ["Si", 0.0016, 0.4978, 0.3681], ["C", 0.15, 0.05, 0.33], ["C", 0.45, 0.15, 0.33], ["C", 0.35, 0.45, 0.33], ["C", 0.65, 0.55, 0.33], ["C", 0.55, 0.85, 0.33], ["C", 0.85, 0.95, 0.33], ["C", 0.75, 0.25, 0.33], ["C", 0.05, 0.35, 0.33], ["C", 0.95, 0.65, 0.33], ["C", 0.25, 0.75, 0.33], ["Si", 0.0, 0.0, 0.2934], ["Si", 0.3, 0.1, 0.2934], ["Si", 0.2, 0.4, 0.2934], ["Si", 0.5, 0.5, 0.2934], ["Si", 0.4, 0.8, 0.2934], ["Si", 0.7, 0.9, 0.2934], ["Si", 0.6, 0.2, 0.2934], ["Si", 0.9, 0.3, 0.2934], ["Si", 0.8, 0.6, 0.2934], ["Si", 0.1, 0.7, 0.2934], ["C", 0.25, 0.25, 0.2567], ["C", 0.35, 0.95, 0.2567], ["C", 0.45, 0.65, 0.2567], ["C", 0.55, 0.35, 0.2567], ["C", 0.65, 0.05, 0.2567], ["C", 0.75, 0.75, 0.2567], ["C", 0.85, 0.45, 0.2567], ["C", 0.95, 0.15, 0.2567], ["C", 0.05, 0.85, 0.2567], ["C", 0.15, 0.55, 0.2567], ["Si", 0.1, 0.2, 0.22], ["Si", 0.2, 0.9, 0.22], ["Si", 0.3, 0.6, 0.22], ["Si", 0.4, 0.3, 0.22], ["Si", 0.5, 1.0, 0.22], ["Si", 0.6, 0.7, 0.22], ["Si", 0.7, 0.4, 0.22], ["Si", 0.8, 0.1, 0.22], ["Si", 0.9, 0.8, 0.22], ["Si", 1.0, 0.5, 0.22], ["C", 0.15, 0.05, 0.1834], ["C", 0.45, 0.15, 0.1834], ["C", 0.35, 0.45, 0.1834], ["C", 0.65, 0.55, 0.1834], ["C", 0.55, 0.85, 0.1834], ["C", 0.85, 0.95, 0.1834], ["C", 0.75, 0.25, 0.1834], ["C", 0.05, 0.35, 0.1834], ["C", 0.95, 0.65, 0.1834], ["C", 0.25, 0.75, 0.1834], ["Si", 0.0, 0.0, 0.1467], ["Si", 0.3, 0.1, 0.1467], ["Si", 0.2, 0.4, 0.1467], ["Si", 0.5, 0.5, 0.1467], ["Si", 0.4, 0.8, 0.1467], ["Si", 0.7, 0.9, 0.1467], ["Si", 0.6, 0.2, 0.1467], ["Si", 0.9, 0.3, 0.1467], ["Si", 0.8, 0.6, 0.1467], ["Si", 0.1, 0.7, 0.1467], ["C", 0.25, 0.25, 0.11], ["C", 0.35, 0.95, 0.11], ["C", 0.45, 0.65, 0.11], ["C", 0.55, 0.35, 0.11], ["C", 0.65, 0.05, 0.11], ["C", 0.75, 0.75, 0.11], ["C", 0.85, 0.45, 0.11], ["C", 0.95, 0.15, 0.11], ["C", 0.05, 0.85, 0.11], ["C", 0.15, 0.55, 0.11], ["Si", 0.1011, 0.2031, 0.0718], ["Si", 0.2024, 0.8999, 0.0753], ["Si", 0.299, 0.5956, 0.0734], ["Si", 0.3955, 0.2984, 0.0718], ["Si", 0.4991, 0.0004, 0.0748], ["Si", 0.6016, 0.6997, 0.0737], ["Si", 0.7035, 0.4024, 0.072], ["Si", 0.7994, 0.1048, 0.075], ["Si", 0.8978, 0.8039, 0.0756], ["Si", 0.9954, 0.5003, 0.0723], ["C", 0.1579, 0.047, 0.0374], ["C", 0.4489, 0.1461, 0.0363], ["C", 0.3422, 0.4454, 0.032], ["C", 0.6548, 0.5531, 0.0329], ["C", 0.5501, 0.8511, 0.0385], ["C", 0.8489, 0.9561, 0.0395], ["C", 0.7508, 0.2497, 0.0356], ["C", 0.0407, 0.3522, 0.032], ["C", 0.9451, 0.6588, 0.0383], ["C", 0.2521, 0.75, 0.0395], ["Si", 0.0047, 0.9951, 0.0065], ["Si", 0.3121, 0.0724, 0.9979], ["Si", 0.1749, 0.4235, 0.9921], ["Si", 0.4991, 0.4975, 0.9999], ["Si", 0.4045, 0.7864, 0.0035], ["Si", 0.6931, 0.9219, 0.0046], ["Si", 0.5968, 0.2036, 0.0025], ["Si", 0.8964, 0.2739, 0.9934], ["Si", 0.7982, 0.639, 0.9973], ["Si", 0.0981, 0.7123, 0.0062], ["Tm", 0.8664, 0.618, 0.5449], ["O", 0.9108, 0.642, 0.4663], ["O", 0.8658, 0.5969, 0.9507], ["Tm", 0.8086, 0.5563, 0.7061], ["O", 0.7857, 0.9772, 0.7875], ["O", 0.2768, 0.6278, 0.6881], ["Tm", 0.9148, 0.8168, 0.9096], ["Tm", 0.6171, 0.4954, 0.6106], ["O", 0.7803, 0.432, 0.8564], ["Tm", 0.0551, 0.2362, 0.5309], ["O", 0.4664, 0.2789, 0.7598], ["O", 0.0157, 0.9913, 0.8777], ["O", 0.4528, 0.6455, 0.9751], ["O", 0.9649, 0.124, 0.974], ["O", 0.8337, 0.3274, 0.9462], ["O", 0.7447, 0.8339, 0.8718], ["O", 0.8019, 0.9923, 0.6259], ["O", 0.4676, 0.8883, 0.6762], ["O", 0.0713, 0.3325, 0.8557], ["O", 0.4071, 0.1599, 0.659], ["Tm", 0.3987, 0.4505, 0.7112], ["O", 0.7267, 0.7748, 0.5404], ["O", 0.9573, 0.3596, 0.48], ["O", 0.4258, 0.3677, 0.5741], ["O", 0.1591, 0.4353, 0.7665], ["Tm", 0.8919, 0.7948, 0.6377], ["Tm", 0.8953, 0.2201, 0.6268], ["Tm", 0.6371, 0.3087, 0.8905], ["O", 0.7447, 0.7921, 0.9748], ["Tm", 0.8287, 0.9696, 0.5486], ["O", 0.4746, 0.1619, 0.4658], ["Tm", 0.9664, 0.4705, 0.9032], ["O", 0.9789, 0.82, 0.5725], ["O", 0.662, 0.7195, 0.7938], ["Tm", 0.0816, 0.2615, 0.7178], ["O", 0.2888, 0.1637, 0.9553], ["Tm", 0.169, 0.9092, 0.5421], ["O", 0.9825, 0.6616, 0.8654], ["Tm", 0.1355, 0.1656, 0.9035], ["O", 0.128, 0.724, 0.4964], ["O", 0.473, 0.4015, 0.8553], ["Tm", 0.078, 0.0493, 0.8075], ["O", 0.8159, 0.9428, 0.4646], ["Tm", 0.275, 0.2387, 0.6109], ["O", 0.2551, 0.1271, 0.8468], ["Tm", 0.3253, 0.5442, 0.5402], ["Tm", 0.3522, 0.751, 0.6319], ["O", 0.648, 0.5533, 0.4618], ["O", 0.7588, 0.7881, 0.7014], ["O", 0.0616, 0.3541, 0.5934], ["O", 0.6472, 0.0615, 0.9747], ["Tm", 0.6891, 0.2072, 0.7733], ["Tm", 0.5916, 0.5217, 0.8082], ["O", 0.0462, 0.8528, 0.9769], ["Tm", 0.408, 0.0786, 0.726], ["O", 0.8517, 0.1885, 0.554], ["O", 0.5503, 0.3476, 0.9719], ["Tm", 0.5202, 0.8398, 0.5405], ["Tm", 0.6119, 0.9378, 0.8288], ["O", 0.2029, 0.6273, 0.5918], ["O", 0.4267, 0.5882, 0.7659], ["O", 0.0111, 0.0295, 0.4975], ["O", 0.6327, 0.1523, 0.8433], ["O", 0.6618, 0.1017, 0.7099], ["O", 0.4849, 0.6563, 0.5839], ["Tm", 0.3033, 0.309, 0.8124], ["O", 0.379, 0.7355, 0.4924], ["O", 0.607, 0.0376, 0.5593], ["O", 0.1307, 0.3621, 0.9437], ["O", 0.8214, 0.5997, 0.6193], ["O", 0.58, 0.5468, 0.6829], ["O", 0.1339, 0.0957, 0.581], ["O", 0.1461, 0.5863, 0.9749], ["O", 0.6732, 0.2707, 0.6187], ["Tm", 0.0972, 0.5147, 0.6427], ["O", 0.7312, 0.4189, 0.7636], ["Tm", 0.8437, 0.9859, 0.7185], ["O", 0.7267, 0.2446, 0.4647], ["Tm", 0.8727, 0.769, 0.8095], ["O", 0.2191, 0.1401, 0.7573], ["O", 0.3875, 0.4609, 0.4648], ["O", 0.932, 0.6016, 0.767], ["Tm", 0.9434, 0.4109, 0.8017], ["Tm", 0.6439, 0.2587, 0.5445], ["O", 0.0119, 0.6795, 0.6843], ["O", 0.9305, 0.3894, 0.68], ["O", 0.9312, 0.2072, 0.773], ["Tm", 0.5888, 0.0602, 0.6371], ["O", 0.7151, 0.463, 0.5469], ["O", 0.5631, 0.8659, 0.4631], ["O", 0.2583, 0.0499, 0.4913], ["O", 0.0542, 0.8584, 0.7731], ["O", 0.3498, 0.902, 0.5814], ["Tm", 0.1345, 0.6652, 0.7444], ["O", 0.9923, 0.0999, 0.6809], ["Tm", 0.5435, 0.7605, 0.7311], ["O", 0.1938, 0.3914, 0.5019], ["O", 0.473, 0.927, 0.7725], ["O", 0.2263, 0.3577, 0.6709], ["O", 0.3572, 0.9212, 0.9753]]}, "structure_after_r2scan": {"lattice_angstrom": [[8.708, 4.354, 0.0], [-4.354, 8.708, 0.0], [0.0, 0.0, 29.684]], "sites_fractional": [["Si", 0.9768, 0.9931, 0.4434], ["Si", 0.3328, 0.1106, 0.4469], ["Si", 0.2017, 0.4068, 0.4507], ["Si", 0.5085, 0.5019, 0.4332], ["Si", 0.4214, 0.7981, 0.4442], ["Si", 0.7001, 0.9013, 0.4311], ["Si", 0.6123, 0.2038, 0.4324], ["Si", 0.8914, 0.296, 0.4345], ["Si", 0.7846, 0.5939, 0.434], ["Si", 0.0715, 0.6931, 0.4449], ["C", 0.2546, 0.2517, 0.4096], ["C", 0.3521, 0.949, 0.4089], ["C", 0.4512, 0.6552, 0.4023], ["C", 0.5547, 0.3513, 0.3991], ["C", 0.6521, 0.0518, 0.3982], ["C", 0.7477, 0.7478, 0.3994], ["C", 0.8451, 0.4472, 0.4001], ["C", 0.9473, 0.1424, 0.403], ["C", 0.0442, 0.8485, 0.4069], ["C", 0.1479, 0.5513, 0.4086], ["Si", 0.1042, 0.1987, 0.3696], ["Si", 0.1993, 0.9, 0.3701], ["Si", 0.2961, 0.6015, 0.3686], ["Si", 0.3969, 0.3, 0.3675], ["Si", 0.4964, 0.9991, 0.3663], ["Si", 0.5973, 0.7006, 0.3645], ["Si", 0.7004, 0.3999, 0.3635], ["Si", 0.803, 0.0991, 0.3642], ["Si", 0.9015, 0.7997, 0.3659], ["Si", 0.0024, 0.4996, 0.3677], ["C", 0.15, 0.05, 0.33], ["C", 0.45, 0.15, 0.33], ["C", 0.35, 0.45, 0.33], ["C", 0.65, 0.55, 0.33], ["C", 0.55, 0.85, 0.33], ["C", 0.85, 0.95, 0.33], ["C", 0.75, 0.25, 0.33], ["C", 0.05, 0.35, 0.33], ["C", 0.95, 0.65, 0.33], ["C", 0.25, 0.75, 0.33], ["Si", 0.0, 0.0, 0.2934], ["Si", 0.3, 0.1, 0.2934], ["Si", 0.2, 0.4, 0.2934], ["Si", 0.5, 0.5, 0.2934], ["Si", 0.4, 0.8, 0.2934], ["Si", 0.7, 0.9, 0.2934], ["Si", 0.6, 0.2, 0.2934], ["Si", 0.9, 0.3, 0.2934], ["Si", 0.8, 0.6, 0.2934], ["Si", 0.1, 0.7, 0.2934], ["C", 0.25, 0.25, 0.2567], ["C", 0.35, 0.95, 0.2567], ["C", 0.45, 0.65, 0.2567], ["C", 0.55, 0.35, 0.2567], ["C", 0.65, 0.05, 0.2567], ["C", 0.75, 0.75, 0.2567], ["C", 0.85, 0.45, 0.2567], ["C", 0.95, 0.15, 0.2567], ["C", 0.05, 0.85, 0.2567], ["C", 0.15, 0.55, 0.2567], ["Si", 0.1, 0.2, 0.22], ["Si", 0.2, 0.9, 0.22], ["Si", 0.3, 0.6, 0.22], ["Si", 0.4, 0.3, 0.22], ["Si", 0.5, 1.0, 0.22], ["Si", 0.6, 0.7, 0.22], ["Si", 0.7, 0.4, 0.22], ["Si", 0.8, 0.1, 0.22], ["Si", 0.9, 0.8, 0.22], ["Si", 1.0, 0.5, 0.22], ["C", 0.15, 0.05, 0.1834], ["C", 0.45, 0.15, 0.1834], ["C", 0.35, 0.45, 0.1834], ["C", 0.65, 0.55, 0.1834], ["C", 0.55, 0.85, 0.1834], ["C", 0.85, 0.95, 0.1834], ["C", 0.75, 0.25, 0.1834], ["C", 0.05, 0.35, 0.1834], ["C", 0.95, 0.65, 0.1834], ["C", 0.25, 0.75, 0.1834], ["Si", 0.0, 0.0, 0.1467], ["Si", 0.3, 0.1, 0.1467], ["Si", 0.2, 0.4, 0.1467], ["Si", 0.5, 0.5, 0.1467], ["Si", 0.4, 0.8, 0.1467], ["Si", 0.7, 0.9, 0.1467], ["Si", 0.6, 0.2, 0.1467], ["Si", 0.9, 0.3, 0.1467], ["Si", 0.8, 0.6, 0.1467], ["Si", 0.1, 0.7, 0.1467], ["C", 0.25, 0.25, 0.11], ["C", 0.35, 0.95, 0.11], ["C", 0.45, 0.65, 0.11], ["C", 0.55, 0.35, 0.11], ["C", 0.65, 0.05, 0.11], ["C", 0.75, 0.75, 0.11], ["C", 0.85, 0.45, 0.11], ["C", 0.95, 0.15, 0.11], ["C", 0.05, 0.85, 0.11], ["C", 0.15, 0.55, 0.11], ["Si", 0.1015, 0.2026, 0.0717], ["Si", 0.203, 0.8998, 0.075], ["Si", 0.2996, 0.595, 0.0733], ["Si", 0.3965, 0.2978, 0.0719], ["Si", 0.4999, 0.9994, 0.0746], ["Si", 0.6027, 0.699, 0.0732], ["Si", 0.7042, 0.4016, 0.0716], ["Si", 0.7999, 0.1039, 0.0746], ["Si", 0.898, 0.8028, 0.0752], ["Si", 0.9958, 0.4998, 0.0722], ["C", 0.1592, 0.0473, 0.0373], ["C", 0.4508, 0.1453, 0.0372], ["C", 0.3438, 0.4449, 0.0326], ["C", 0.6563, 0.5528, 0.0329], ["C", 0.5512, 0.8504, 0.0385], ["C", 0.8498, 0.9547, 0.0394], ["C", 0.7521, 0.2487, 0.0357], ["C", 0.0418, 0.3514, 0.0326], ["C", 0.9461, 0.6576, 0.0383], ["C", 0.2534, 0.7491, 0.0398], ["Si", 0.006, 0.9944, 0.0066], ["Si", 0.3162, 0.0724, 0.9983], ["Si", 0.1781, 0.421, 0.9932], ["Si", 0.5006, 0.4966, 0.0001], ["Si", 0.4054, 0.7855, 0.0035], ["Si", 0.6948, 0.9192, 0.0042], ["Si", 0.5975, 0.2029, 0.0026], ["Si", 0.8987, 0.2725, 0.9935], ["Si", 0.8013, 0.6368, 0.9963], ["Si", 0.1002, 0.7093, 0.0067], ["Tm", 0.9278, 0.6246, 0.543], ["O", 0.9174, 0.6325, 0.4641], ["O", 0.8716, 0.5931, 0.9502], ["Tm", 0.8644, 0.547, 0.7053], ["O", 0.8307, 0.9653, 0.7887], ["O", 0.3314, 0.6106, 0.6847], ["Tm", 0.9412, 0.8088, 0.9094], ["Tm", 0.6828, 0.5022, 0.6084], ["O", 0.8076, 0.415, 0.8542], ["Tm", 0.0975, 0.2245, 0.5282], ["O", 0.5163, 0.266, 0.7585], ["O", 0.046, 0.9794, 0.8766], ["O", 0.453, 0.6443, 0.9754], ["O", 0.966, 0.1217, 0.9738], ["O", 0.8367, 0.3254, 0.9463], ["O", 0.7756, 0.8143, 0.8699], ["O", 0.8515, 0.9885, 0.6239], ["O", 0.5179, 0.881, 0.6734], ["O", 0.0875, 0.321, 0.8581], ["O", 0.4595, 0.1566, 0.6584], ["Tm", 0.4578, 0.4311, 0.7058], ["O", 0.7691, 0.7696, 0.5386], ["O", 0.0269, 0.3332, 0.4618], ["O", 0.4634, 0.3499, 0.5692], ["O", 0.2019, 0.415, 0.767], ["Tm", 0.9554, 0.7948, 0.6393], ["Tm", 0.9508, 0.2075, 0.6244], ["Tm", 0.6634, 0.2932, 0.8893], ["O", 0.746, 0.7893, 0.9744], ["Tm", 0.8694, 0.9654, 0.5486], ["O", 0.4887, 0.1612, 0.4651], ["Tm", 0.979, 0.4629, 0.9031], ["O", 0.0222, 0.8168, 0.5717], ["O", 0.7099, 0.7033, 0.7895], ["Tm", 0.1334, 0.2469, 0.7162], ["O", 0.3061, 0.1656, 0.9557], ["Tm", 0.2072, 0.8974, 0.5396], ["O", 0.0139, 0.652, 0.8672], ["Tm", 0.1566, 0.1605, 0.9028], ["O", 0.1263, 0.7256, 0.4938], ["O", 0.5085, 0.3925, 0.8531], ["Tm", 0.1201, 0.0354, 0.8069], ["O", 0.8233, 0.9472, 0.4635], ["Tm", 0.3193, 0.2157, 0.6086], ["O", 0.2865, 0.1232, 0.8484], ["Tm", 0.3628, 0.5293, 0.54], ["Tm", 0.3956, 0.7456, 0.63], ["O", 0.6453, 0.5509, 0.4618], ["O", 0.8135, 0.7806, 0.7002], ["O", 0.1193, 0.3381, 0.5925], ["O", 0.6479, 0.0599, 0.9751], ["Tm", 0.734, 0.1944, 0.7733], ["Tm", 0.6352, 0.5072, 0.8057], ["O", 0.0506, 0.8514, 0.9781], ["Tm", 0.4571, 0.0642, 0.7244], ["O", 0.8939, 0.1879, 0.5499], ["O", 0.5523, 0.3477, 0.9732], ["Tm", 0.5609, 0.835, 0.5396], ["Tm", 0.6489, 0.9206, 0.8265], ["O", 0.2414, 0.6287, 0.5892], ["O", 0.4712, 0.57, 0.7615], ["O", 0.0361, 0.0156, 0.4931], ["O", 0.6629, 0.1374, 0.8415], ["O", 0.7084, 0.0894, 0.71], ["O", 0.5278, 0.6483, 0.5821], ["Tm", 0.3505, 0.2927, 0.8094], ["O", 0.3808, 0.7524, 0.4953], ["O", 0.6492, 0.033, 0.5589], ["O", 0.1374, 0.3546, 0.9457], ["O", 0.8833, 0.5991, 0.6186], ["O", 0.6379, 0.5413, 0.6809], ["O", 0.1554, 0.0798, 0.5799], ["O", 0.148, 0.5832, 0.9753], ["O", 0.7242, 0.2713, 0.6172], ["Tm", 0.1484, 0.503, 0.6413], ["O", 0.7809, 0.4062, 0.7613], ["Tm", 0.8942, 0.9781, 0.7201], ["O", 0.7483, 0.2502, 0.4631], ["Tm", 0.9183, 0.755, 0.8082], ["O", 0.269, 0.1256, 0.7575], ["O", 0.3807, 0.4591, 0.4638], ["O", 0.9861, 0.5886, 0.7667], ["Tm", 0.9858, 0.3944, 0.7998], ["Tm", 0.6846, 0.258, 0.545], ["O", 0.069, 0.6674, 0.6851], ["O", 0.9842, 0.3777, 0.678], ["O", 0.9781, 0.1889, 0.7699], ["Tm", 0.6402, 0.0547, 0.6368], ["O", 0.7749, 0.4608, 0.5445], ["O", 0.5713, 0.863, 0.4626], ["O", 0.2702, 0.0869, 0.4956], ["O", 0.1027, 0.8432, 0.7731], ["O", 0.3895, 0.9038, 0.5805], ["Tm", 0.1926, 0.6465, 0.745], ["O", 0.0464, 0.0815, 0.6794], ["Tm", 0.5934, 0.7437, 0.7269], ["O", 0.192, 0.4213, 0.5067], ["O", 0.5162, 0.907, 0.7694], ["O", 0.2768, 0.3432, 0.6689], ["O", 0.3577, 0.92, 0.9756]]}, "definitions": "The barrier for holes is the channel's valence edge less the insulator's, and that for electrons is the insulator's conduction edge less the channel's. By our own rule, the glass's valence edge passes over one filled level for every 20 anions, which in oxides usually puts it 0.2 to 0.7 eV under the highest, and with nitrogen can put it further. Its conduction edge passes over up to as many empty levels that are spread over fewer than ten atoms.", "run_times": ["r²SCAN and HSE06 on the channel's crystal in our DFT code (8 atoms): 9 s on 16 vCPUs (AMD EPYC).", "melt, quench and vibrations of the glass with PET-MAD, 6 runs (100 atoms): 1,040 to 2,305 s each on 4 vCPUs (AMD EPYC, Intel Xeon).", "r²SCAN relaxation of the glass in our DFT code, 6 runs (100 atoms): 101 to 878 s each on 16 vCPUs (AMD EPYC, Intel Xeon).", "levels of the glass in our DFT code, once with HSE06 and twice with dielectric-dependent PBE0, 6 runs (100 atoms): 205 to 472 s each on 16 vCPUs (AMD EPYC, Intel Xeon).", "melt and quench of the insulator on the channel with PET-MAD, 10 runs (230 atoms): 576 to 1,562 s each on 16 vCPUs (AMD EPYC, Intel Xeon).", "r²SCAN relaxation of the stack in our DFT code, 10 runs (230 atoms): 141 to 214 s each on 16 vCPUs (AMD EPYC, Intel Xeon)."]}